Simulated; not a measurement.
{"formula": "SrZrO3", "space_group": "Pm-3m", "property": "large polarons", "method": {"name": "r²SCAN, by Fröhlich's model and Feynman's solution of it, from the band masses, the Born charges and the vibrations at Γ", "program": "dft", "known_error": "In our tests on six simple semiconductors and halides, the electrons' coupling lay within 20% of the value that follows from measurements in five (listed by Devreese, arXiv:cond-mat/0004497) and was half of it in CuCl (whose measured phonon we took from memory), and holes, edges of d or f bands and compounds of Pb, Bi or Po weren't tested."}, "notes": ["Masses are in electron masses, at the polar phonons' energy from each band edge, and α is the Fröhlich coupling. The model leaves out short-range forces, which can trap a carrier whatever its α.", "The remaining notes are on the crystal's structure and ground state.", "The gap in r²SCAN is typically 20 to 30% too narrow, by our tests."], "caution": "Some of these results are doubtful; see the notes after them.", "values": {"electron_frohlich_coupling": null, "electron_polaron_binding_meV": null, "electron_polaron_mass_m_e": null, "hole_frohlich_coupling": null, "hole_polaron_binding_meV": null, "hole_polaron_mass_m_e": null, "mean_longitudinal_polar_phonon_meV": null}, "structure": {"cell": {"a": 4.147}, "sites": [["Sr", "1a", 0, 0, 0], ["Zr", "1b", 0.5, 0.5, 0.5], ["O", "3c", 0, 0.5, 0.5]], "relaxed_in": "r²SCAN", "starting_structure": "a calculated one from the Materials Project"}, "ground_state": {"method": "r²SCAN", "program": "dft", "energy_above_hull_meV_per_atom": 51, "magnetic_order": "none"}, "notes_on_the_results": {"notes": ["A vibration at Γ is imaginary, at 64i cm⁻¹, so the crystal would distort. That vibration's kinetic energy is 50% O and 47% Sr.", "ε∞ is 4.20. What follows is for the undistorted crystal, and leaves out any vibration that stays imaginary with the long wave's own field. By the others, 1/ε∞ − 1/ε₀, as a mean over directions, is 0.249, which is over 1/ε∞, as it can be only in an unstable crystal. The longitudinal polar modes that screen most lie between 15 and 95 meV. One mean stands for them only roughly. Of all this, only ε∞ counts as a value.", "Electrons, at Γ: the conductivity mass is 0.56, and α uses ⟨√m⟩² = 0.60, over 3 bands. Summed over the polar modes, α is 3.15, and with a mean phonon of 57 meV the length √(ħ/2mω) is 10.6 Å. The polaron is bound by 187 meV, and its mass is 1.1. The bands' mixing, which is left out, would make the polaron heavier. By direction and band, the masses run from about 0.37 to 2.2 or more, so one mass stands for them only roughly. None of these numbers for the electrons counts as a value, since the crystal would distort.", "Holes, at R: the conductivity mass is 1.9, and α uses ⟨√m⟩² = 1.8, over 3 bands. Summed over the polar modes, α is 5.46, and with a mean phonon of 57 meV the length √(ħ/2mω) is 6.1 Å. The polaron is bound by 336 meV, and its mass is 11. With the band's anisotropy, the coupling is taken to add to the polaron's mass as α = 5.71 would in a round band. The bands' mixing, which is left out, would make the polaron heavier. By direction and band, the masses run from about 0.89 to 12 or more, so one mass stands for them only roughly. The polaron's mass is unsure, since at so strong a coupling it rises steeply with any error in α, and the carrier may trap itself. None of these numbers for the holes counts as a value, since the crystal would distort.", "The remaining notes are on the crystal's structure and ground state.", "The crystal lies 51 meV per atom above another structure of this formula, a measured one (COD 1528398) in space group Pnma."]}, "run_times": {"this_property": ["r²SCAN DFPT Γ-point phonons, permittivity and Born charges with their ground state (5 atoms, 128 k-points, 128-point k-mesh for the field's response in a reduced basis): 41 s on 4 vCPUs (AMD EPYC).", "r²SCAN single point with band energies, 2 runs (5 atoms, 128 k-points, bands at 49 k-points): 3 s each on 4 vCPUs (AMD EPYC).", "Together these used 3.1 vCPU-minutes."]}}